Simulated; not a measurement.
{"formula": "Mg3Pt4Si2", "space_group": "C2/m", "property": "electric field gradients and quadrupole couplings", "method": {"name": "r²SCAN", "program": "dft", "known_error": "These runs use's own PAW data, which differ from the ground state's."}, "notes": ["The gradients are for atoms at rest. Vzz is the tensor's principal value of largest size. A coupling is the size of eQVzz/h, for the isotope's tabulated quadrupole moment Q (Stone, IAEA, INDC(NDS)-0833, 2021). A site's number counts its element's sites in the structure's order.", "Spin–orbit coupling is left out, which can move the gradients at and beside Pt. In our tests it moved some heavy elements' by next to nothing, and Bi's in Bi₂Se₃ by over half."], "caution": "Some of these results are doubtful; see the notes after them.", "values": {"sites": {"Mg1": {"Vzz_1e21_V_per_m2": -0.81, "asymmetry": 0.04, "isotope": "25Mg", "quadrupole_coupling_size_MHz": 3.92, "highest_NQR_line_MHz": 1.18}, "Mg2": {"Vzz_1e21_V_per_m2": 1.6, "asymmetry": 0.31, "isotope": "25Mg", "quadrupole_coupling_size_MHz": 7.72, "highest_NQR_line_MHz": 2.27}, "Pt1": {"Vzz_1e21_V_per_m2": 17.1, "asymmetry": 0.27, "Vzz_axis": "towards a neighbouring Si"}, "Pt2": {"Vzz_1e21_V_per_m2": 18.4, "asymmetry": 0.4, "Vzz_axis": "at 85° to its shortest bond (to Si)"}, "Si": {"Vzz_1e21_V_per_m2": 3.4, "asymmetry": 0.82}}}, "structure": {"cell": {"a": 9.71, "b": 4.219, "c": 8.117, "beta": 119.19}, "sites": [["Mg", "2a", 0, 0, 0], ["Mg", "4i", 0.3564, 0, 0.3107], ["Pt", "4i", 0.0744, 0, 0.3896], ["Pt", "4i", 0.274, 0, 0.9115], ["Si", "4i", 0.3367, 0, 0.6697]], "relaxed_in": "r²SCAN", "starting_structure": "a calculated one from the Alexandria database"}, "ground_state": {"method": "r²SCAN", "program": "dft", "energy_above_hull_meV_per_atom": 78, "magnetic_order": "none"}, "notes_on_the_results": {"notes": ["By Löwdin's projections in the DFT code, Pt1's d orbitals hold 9.15 electrons, and dxy + dx²−y² − (dxz + dyz)/2 − dz² is 0.00, with z along the axis of Vzz; Pt2's d orbitals hold 9.28 electrons, and dxy + dx²−y² − (dxz + dyz)/2 − dz² is −0.14, with z along the axis of Vzz. These counts move charge from anions to cations, so they compare only between sites with like neighbours, and to about 0.03 electron. A positive imbalance makes Vzz more positive, but uneven p orbitals, which aren't counted, often outweigh it.", "The gradient at Pt1 and Pt2 is what is left of large parts that cancel.", "At Mg1, Mg2 and Si, a coarser mesh of k-points may change the gradient by up to a quarter, or by 0.04 × 10²¹ V/m² where it is small.", "We haven't compared a gradient at Pt1 and Pt2 with measurement, so the known error doesn't cover it.", "Where the asymmetry is near 1, Vzz's sign and axis say little."]}, "run_times": {"this_property": ["r²SCAN single point with electric field gradients (9 atoms, 2,880 k-points): 85 s on 16 vCPUs (Intel Xeon).", "r²SCAN single point with electric field gradients on a coarser k-mesh as a check (9 atoms, 1,344 k-points): 71 s on 4 vCPUs (Intel Xeon).", "r²SCAN single point (9 atoms, 720 k-points): 14 s on 16 vCPUs (AMD EPYC).", "Together these used 31 vCPU-minutes."]}}